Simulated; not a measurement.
{"formula": "Cu2Fe3P6TeO24", "space_group": "P1", "property": "band gap", "method": {"name": "HSE06, without phonons or spin–orbit coupling", "program": "dft", "known_error": "In our tests on 44 magnetic insulators of 3d metals, HSE06 missed the measured gap, mostly an edge of absorption, by 0.7 eV on average, and was usually too wide."}, "notes": ["HSE06 can hold up moments and open a false gap in a compound that is really a metal, as many with one d electron or a mixed valence are.", "HSE06 with spin–orbit coupling isn't set up here for magnets.", "Spin–orbit coupling, which is left out, may change this gap.", "Coordinates of k are in the reciprocal axes of the conventional cell.", "The remaining notes are on the crystal's structure and ground state.", "r²SCAN binds monovalent Cu in oxides too weakly against divalent Cu and the metal, by about 0.1 eV for each Cu atom in our test against measurement. So it makes Cu₂O unstable against CuO and Cu, though the real one is stable.", "r²SCAN+U can choose the wrong magnetic order, or give one to a crystal that really has none."], "caution": "The crystal's structure or ground state is in some doubt; see the notes after the results.", "structure": {"cell": {"a": 8.408, "b": 8.493, "c": 8.551, "alpha": 61.98, "beta": 61.55, "gamma": 60.44}, "sites": [["Cu", "1a", 0, 0, 0], ["Cu", "1a", 0.4197, 0.7042, 0.6348], ["Fe", "1a", 0.1263, 0.1558, 0.5616], ["Fe", "1a", 0.3249, 0.3536, 0.9442], ["Fe", "1a", 0.8346, 0.8674, 0.4311], ["P", "1a", 0.0109, 0.7659, 0.7668], ["P", "1a", 0.2235, 0.5454, 0.249], ["P", "1a", 0.4475, 0.0393, 0.7476], ["P", "1a", 0.52, 0.9595, 0.2549], ["P", "1a", 0.7421, 0.4639, 0.7484], ["P", "1a", 0.9462, 0.2508, 0.2295], ["Te", "1a", 0.6327, 0.6373, 0.0686], ["O", "1a", 0.0037, 0.188, 0.3976], ["O", "1a", 0.0462, 0.9197, 0.78], ["O", "1a", 0.0943, 0.3006, 0.0427], ["O", "1a", 0.0938, 0.7421, 0.2707], ["O", "1a", 0.1937, 0.3814, 0.4273], ["O", "1a", 0.201, 0.5951, 0.748], ["O", "1a", 0.2082, 0.5316, 0.0876], ["O", "1a", 0.24, 0.0814, 0.7676], ["O", "1a", 0.3713, 0.9475, 0.4555], ["O", "1a", 0.4402, 0.5236, 0.2052], ["O", "1a", 0.4533, 0.1555, 0.128], ["O", "1a", 0.467, 0.1719, 0.8019], ["O", "1a", 0.4974, 0.8036, 0.2178], ["O", "1a", 0.4994, 0.8246, 0.8913], ["O", "1a", 0.5352, 0.4748, 0.8026], ["O", "1a", 0.583, 0.0269, 0.555], ["O", "1a", 0.7262, 0.8963, 0.2447], ["O", "1a", 0.7566, 0.4375, 0.2507], ["O", "1a", 0.7684, 0.4754, 0.9139], ["O", "1a", 0.7676, 0.6314, 0.5755], ["O", "1a", 0.8493, 0.7194, 0.9605], ["O", "1a", 0.884, 0.2705, 0.735], ["O", "1a", 0.8946, 0.1026, 0.2246], ["O", "1a", 0.9363, 0.8322, 0.6106]], "relaxed_in": "r²SCAN+U (U = 2.5 eV on Fe)", "starting_structure": "a calculated one from the Materials Project"}, "values": {"band_gap_eV": 0.18, "gap_type": "direct", "valence_top_at": "zone-boundary point k = (0.5, 0, 0)", "conduction_bottom_at": "zone-boundary point k = (0.5, 0, 0)", "least_direct_gap_eV": 0.18, "band_gap_with_spin_orbit_eV": null, "sizes_of_the_largest_moments_within_atomic_spheres_μB": {"Fe": 4.08, "Cu": 0.45}}, "ground_state": {"method": "r²SCAN+U", "program": "dft", "energy_above_hull_meV_per_atom": 63, "band_gap_eV": 0.0, "band_gap_with_spin_orbit_eV": 0.0, "magnetic_order": "ferrimagnetic", "kind_of_order_is_decided_in_this_method": false}, "notes_on_the_results": {"notes": ["Both edges belong to the majority spin.", "The valence bands are as high at the zone-boundary point k = (0, 0, 0.5), to within 0.01 eV.", "The remaining notes are on the crystal's structure and ground state.", "The crystal's relaxation moved far from the starting structure.", "The crystal's relaxation began in space group R3 with 36 atoms in the primitive cell, and didn't keep that symmetry.", "The magnetic order is undecided, since the lowest states are too close to rank with confidence.", "The ground state's Fermi level lies less than 0.1 eV above a gap of about 0.7 eV, with 1 electron between them for every 36 atoms, and less than 0.1 eV below a gap of about 0.6 eV, with 1 hole between them for every 36 atoms.", "The crystal comes out as a metal with its U, which suits insulators: a U favours moments, and an order of charges or orbitals that would open a gap can be missed."]}, "run_times": {"this_property": ["HSE06 single point with band energies, 3 runs (36 atoms, 3×3×3 k-mesh, spin-polarised): from 2.2 min (bands at 11 k-points) to 2.4 min (bands at 7 k-points) on 32 vCPUs (AMD EPYC), summing to 6.9 min.", "PBEsol+U single point, 2 runs (36 atoms, 8 k-points, spin-polarised): 30 to 34 s each on 4 vCPUs (Intel Xeon).", "PBEsol+U search for the lowest filling of the orbitals (36 atoms, 8 k-points, spin-polarised, light settings): 4.2 min on 4 vCPUs (AMD EPYC).", "Together these used 4.0 vCPU-hours."]}}